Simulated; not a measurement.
{"formula": "Pd6AuZn5", "space_group": "Immm", "property": "Bader charges", "method": {"name": "r²SCAN, with Bader's analysis of the density", "program": "our DFT code", "known_error": "In our tests on over 100 crystals, our DFT code's and VASP's mean charges of an element differed by 0.01 e in the median, and by about 0.3 e at most, in perchlorates, where our DFT code's match a calculation with all the electrons."}, "notes": ["Sites are numbered by element in the order of the structure's list, and are given only where an element's atoms differ by 0.05 e or more.", "A Bader charge is not an oxidation state: in a salt it's usually smaller, and in an alloy it also counts how the atoms share the space.", "Our own script averages the atoms' charges, and gives any maximum of the density on a bond between two like atoms of a non-metal or metalloid to those atoms.", "Electrons between the atoms, as in an electride, count as an atom's unless the density has a maximum there.", "The values leave out spin–orbit coupling."], "structure": {"cell": {"a": 4.119, "b": 6.846, "c": 12.203}, "sites": [["Pd", "4g", 0, 0.2742, 0], ["Pd", "8l", 0, 0.2337, 0.3291], ["Au", "2b", 0, 0.5, 0.5], ["Zn", "2c", 0.5, 0.5, 0], ["Zn", "4i", 0, 0, 0.1568], ["Zn", "4j", 0.5, 0, 0.3266]], "relaxed_in": "r²SCAN", "starting_structure": "a calculated one from the Alexandria database"}, "values": {"mean_charges_e": {"Pd": -0.36, "Au": -0.37, "Zn": 0.51}, "charges_of_unlike_sites_e": {"Zn1": 0.49, "Zn2": 0.54, "Zn3": 0.49}, "mean_basin_volumes_Å3": {"Pd": 16.4, "Au": 18.0, "Zn": 11.2}}, "ground_state": {"method": "r²SCAN", "program": "our DFT code", "energy_above_hull_meV_per_atom": 0, "magnetic_order": "none"}, "run_times": {"this_property": ["Our DFT code, r²SCAN single point with Bader charges (12 atoms, 480 k-points): 45 s on 4 vCPUs (AMD EPYC)."]}}